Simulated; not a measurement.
{"formula": "Ca2PtSnO6", "space_group": "P2_1/c", "property": "point defect", "of": {"defect": "La on Ca's site"}, "method": {"name": "r²SCAN supercell at one k-point, searched from several starting structures in PBEsol, corrected for its size, and set against HSE06's band edges", "program": "VASP 6.6.1, with our DFT code for the band edges and the permittivity, and pydefect 0.10.1 for the correction"}, "notes": ["Charges from +1 to −1 were calculated, in a supercell of 80 atoms whose images lie 10.9 Å apart. There, at one mean-value k-point, away from Γ, VASP relaxed ten defect structures with PBEsol, and then, with r²SCAN, the best at each charge that the defect held. A relaxation stops, often at its first step in the second functional, once it is predicted to gain under 4 meV more in the first or 8 meV in the second, and that gain is counted. One that runs out of steps may have up to 50 meV left. The size correction (after Kumagai and Oba) uses a static permittivity of 12.8 to 15.7 by axis.", "Only the nearest neighbours are listed, so longer bonds may be left out. In such a compound of Pt, HSE06's gap may be too wide as well as too narrow, and the levels' depths err with it. The edges' error also passes into the formation energies of charged states, and of those with a shallow or localised carrier.", "The remaining notes are on the crystal's structure and ground state.", "In our tests on compounds of Rh, Ir, Pd, Pt or Au with oxygen or a halogen, the gap in r²SCAN was typically 30 to 50% narrower than HSE06's, which may itself be too wide."], "caution": "Some of these results are doubtful; see the notes after them.", "values": {"host_band_gap_eV": 2.76, "stable_charges": [1, 0], "further_charges_may_be_stable": true, "transition_levels": [{"charges": "+1/0", "above_valence_band_eV": 2.26, "below_conduction_band_eV": 0.49, "kind": "electron localised at the defect"}], "formation_energy_with_fermi_level_at_valence_band_top_eV": {"+1": -0.99, "0": 1.27}, "formation_energy_with_fermi_level_in_mid_gap_eV": 0.38, "growth_for_these_energies": {"favours_the_defect": "most", "chemical_potentials_from_elements_at_0_K_eV": {"La": -7.84, "Ca": -5.45}, "in_equilibrium_with": ["the phases into which the crystal would decompose, in its place", "elemental Pt", "solid CaPtO₃ from the Materials Project", "solid CaSnO₃ from the Materials Project", "solid Ca₂SnO₄ from the Materials Project", "solid La₂Sn₂O₇ from the Materials Project"]}, "unpaired_electrons": {"+1": 0, "0": 1}, "capture_of_a_carrier": {"charge_before": 0, "captures": "hole", "zero_phonon_line_eV": 2.26, "relaxation_energy_eV": 0.81, "mean_phonon_energy_meV": 64, "huang_rhys_factor": 12.6, "classical_barrier_to_nonradiative_capture_eV": 0.66, "emission_peak_if_radiative_eV": 1.46, "emission_width_at_300_K_eV": 0.58}}, "structure": {"cell": {"a": 5.456, "b": 5.64, "c": 9.451, "beta": 124.56}, "sites": [["Ca", "4e", 0.2319, 0.0589, 0.7487], ["Pt", "2a", 0, 0, 0], ["Sn", "2d", 0.5, 0, 0.5], ["O", "4e", 0.1398, 0.2014, 0.4462], ["O", "4e", 0.245, 0.6999, 0.4441], ["O", "4e", 0.3537, 0.0382, 0.2471]], "relaxed_in": "r²SCAN", "starting_structure": "a calculated one from the Alexandria database"}, "ground_state": {"method": "r²SCAN", "program": "our DFT code", "energy_above_hull_meV_per_atom": 37, "magnetic_order": "none"}, "notes_on_the_results": {"notes": ["Aligned by the mean electrostatic potential, HSE06's valence-band top lies 0.91 eV below r²SCAN's, and its conduction-band bottom 0.26 eV above r²SCAN's, whose gap is 1.59 eV with the supercell's settings. These values leave out spin–orbit coupling, which narrows the ground state's gap by 0.09 eV. Unless it is said below, a deep level stays put while those edges move, so its depth changes by that edge's shift.", "At the level (+1/0) the electron is localised on a single Pt (one with 6 O neighbours). Its energy is taken from the orbital that it fills, in the distorted cell with that orbital empty, since r²SCAN would spread it out, and moves with the conduction-band bottom from r²SCAN to HSE06. It isn't known whether the defect can turn negative, since no starting structure put a second electron into the first one's distortion.", "At a charge of +1, it has 8 O at 2.35 to 2.72 Å, where Ca had 8 O at 2.30 to 2.79 Å. At a charge of 0 the defect has the localised electron. 49% of its orbital is on one Pt, with 22% in all on two O nearby. The Pt's 6 bonds to O, of 2.02 to 2.05 Å, lengthen by between 0.01 and 0.17 Å.", "These energies put the crystal 37 meV per atom above its competing phases of other formulas, so it is taken as level with them, which narrows the chemical potentials' range or fixes them.", "At a charge of 0 the defect can capture a hole from the valence-band top, which frees 2.26 eV. The atoms then move, by 2.2 amu^½ Å in mass-weighted distance, and give 0.81 eV to phonons, so the emission peaks at 1.46 eV. Of that relaxation, 0.18 eV is the correction for the cell's size, mostly for the ions' polarisation beyond it. The motion and its forces are only those within the cell. By the forces that set off that motion, the phonons' mean energy is 64 meV, and so the Huang–Rhys factor is 13. That makes the band 0.54 eV wide at half its height in the cold, and 0.58 eV at 300 K. The two states' parabolas cross 0.66 eV up, which is the classical barrier to capture without light. Any error in HSE06's gap passes into these energies. Stiff modes rule the phonons' mean energy, so the Huang–Rhys factor is a lower bound. In our tests in GaN, this method's emission peaks were 0.15 to 0.9 eV too low.", "Where La has a partly filled d or f shell, its levels are less sure, since r²SCAN misplaces such a shell. At a charge of −1 the extra electrons spread widely from each of the search's usual starting structures that settled in PBEsol, whose conduction band lies too low. So four distorted starting structures were relaxed again at a k-point where that band lies 0.10 eV higher. None gave a settled structure with those electrons localised in the gap. A DX centre isn't ruled out.", "By this method an electron also traps itself in the perfect crystal, by perhaps 0.21 eV, so no more than the rest of its depth binds it to the defect.", "O₂ is taken as no richer than at 1000 K and 1 bar, and all else is at 0 K. With the Fermi level less than 0.99 eV above the valence-band top its energy is below zero, so it would form until it had pushed the Fermi level back."], "on_the_method": {"known_error": "Twenty donors' levels were 0.15 eV from measured ones on average, but the seven deeper than 0.1 eV were 0.4 off and the worst 1.4; formation energies were 0.5 eV off for Schottky and Frenkel pairs, nearly all in halides, and a like calculation of neutral oxygen vacancies was 0.8 eV off."}}, "run_times": {"this_property": ["Our DFT code, r²SCAN single point (20 atoms, 36 k-points): 11 s on 4 vCPUs (AMD EPYC).", "Our DFT code, HSE06 single point with band energies (20 atoms, 40 k-points, bands at 2 k-points): 87 s on 16 vCPUs (AMD EPYC).", "Our DFT code, r²SCAN single point with band energies (20 atoms, 72 k-points, bands at 4 k-points): 14 s on 4 vCPUs (AMD EPYC).", "Our DFT code, r²SCAN DFPT Γ-point phonons, permittivity and Born charges with their ground state (20 atoms, 72 k-points, further k-points of its own for the field's response): 91 s on 16 vCPUs (AMD EPYC).", "pydefect, finite-size charge corrections, 16 runs: 2 to 3 s each on 4 vCPUs, summing to 35 s.", "Its runs, timed or not, include those on the perfect crystal, and any on an element, but not those behind its hull of competing phases."]}}